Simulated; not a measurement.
{"formula": "Na3Sc3UTe8", "space_group": "R-3m", "property": "magnetic ordering temperature, exchange couplings and magnons", "method": {"name": "r²SCAN linear response, with a classical Monte Carlo", "program": "The DFT code and UppASD 6.0.2", "known_error": "Our tests had too few crystals with such spins to give its error."}, "notes": ["These values belong to the calculated collinear order, which may well not be the real one, and another order would have others.", "The spins are turned slightly, with all the electrons free to relax, and the energy is mapped on E = −Σ J e·e over pairs of unit vectors, so a positive J favours parallel spins.", "The response is on a k-mesh of 32 points, with 312 empty bands and a smearing of 0.05 eV.", "The Curie–Weiss temperature is much rougher than an ordering temperature, and can have the wrong sign where couplings compete.", "With the same couplings, quantum spins S would have mean-field and Curie–Weiss temperatures (S + 1)/S times as large as these classical ones.", "The remaining notes are on the crystal's structure and ground state.", "A partly filled 5f shell has several states in r²SCAN, and a calculation can end in one that is up to 0.1 eV per atom above the lowest, with another gap and another ranking of the magnetic orders.", "The ground state's moments on uranium are the spins alone, without the orbital moments that spin–orbit coupling brings. The real moments on uranium, and their order, may be quite different, or they may vanish.", "Spin–orbit coupling, which is left out, splits the 5f bands of uranium, and may change the band gap markedly.", "r²SCAN+rVV10 can choose the wrong magnetic order, or give one to a crystal that really has none."], "caution": "Some of these results are doubtful; see the notes after them.", "structure": {"cell": {"a": 8.475, "c": 22.121}, "sites": [["Na", "9d", 0.5, 0, 0.5], ["Sc", "9e", 0.5, 0, 0], ["U", "3a", 0, 0, 0], ["Te", "6c", 0, 0, 0.2588], ["Te", "18h", 0.1593, 0.8407, 0.5899]], "relaxed_in": "r²SCAN+rVV10", "starting_structure": "a calculated one from the Alexandria database"}, "values": {"neel_temperature_K": null}, "ground_state": {"method": "r²SCAN+rVV10", "program": "dft", "energy_above_hull_meV_per_atom": 31, "magnetic_order": "antiferromagnetic"}, "notes_on_the_results": {"notes": ["Because of the f moments of U, none of the figures below is given as a value.", "In this calculation it is an insulator, with a gap of 0.40 eV. That is judged on a k-mesh, between whose points so narrow a gap may close. Its spins are U 2.04 μB, with what they induce around them. Spin–orbit coupling is left out, and the functional describes the f moments of U badly, so what follows may be far from the truth.", "The chief couplings in meV, each with the first atom's number of such neighbours and how their spins lie: U–U −0.79 (4 at 8.47 Å, opposed), +0.12 (2 at 8.47 Å, parallel), −0.20 (4 at 8.85 Å, parallel), −0.08 (2 at 8.85 Å, opposed).", "All of one atom's couplings add up to: U +2.51 meV. In such a sum each counts as positive where it favours this order. The model fades them out between 7 and 14 Å, and each sum is of the faded ones, though the chief couplings are given whole. Pairs that the crystal's symmetry relates have different couplings in this order, which no Heisenberg model on a rigid lattice would give. One cause may be that the order strains the cell, so that the pairs' lengths differ from those listed by up to 0.02 Å. The couplings are therefore averaged, and then add up to: U +0.61 meV. In the model, parallel spins lie 2.0 meV per spin above this order, with the structure held.", "Cooled in UppASD, the model ends in a spiral or canted state, 0.37 meV per spin below this order. That gain is 54.9% of the cooled state's energy. In that state the U–U pairs at 8.47 Å that are parallel in this order have a mean cosine of −0.14, and the U–U pairs at 8.85 Å that are parallel in this order have a mean cosine of −0.66. That is for the averaged couplings. With those that were calculated, a small turn lowers this order's energy markedly, so a canted state or another order may lie lower.", "In a classical Monte Carlo (UppASD) the cooled state orders at 1.9 K, against 5.2 K in mean field. That state isn't the collinear order that was calculated. Couplings from small turns may not hold so far from the calculated order, so they suggest only that turning some spins would lower it. In one direction the order has next to no stiffness, so the Monte Carlo's figure depends much on the shape of the sample that was simulated, and isn't given as a value. The Curie–Weiss temperature is −13 K for these classical spins.", "In our tests this response put near neighbours' couplings up to about 4 meV too far in favour of the order that it started from. With couplings as weak as these, that can decide whether the order is stable, and raise its temperature and its magnons' energies and speeds.", "The remaining notes are on the crystal's structure and ground state.", "In its magnetic order, a distortion strains the crystal by up to 0.3%, which is averaged out in the structure that is given.", "In r²SCAN+rVV10, a gap as narrow as this crystal's is often half the real one, or less."]}, "run_times": {"this_property": ["r²SCAN single point (30 atoms, 24 k-points, spin-polarised, light settings): 52 s on 16 vCPUs (Intel Xeon).", "r²SCAN single point with exchange couplings (30 atoms, 32 k-points, spin-polarised): 25 min on 32 vCPUs (Intel Xeon).", "UppASD, classical Heisenberg Monte Carlo temperature scan with the model's ground state (2 spins and 18 couplings per cell, supercells of some thousands of spins): 44 s on 16 vCPUs (Intel Xeon).", "Together these used 14 vCPU-hours."]}}